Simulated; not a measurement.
{"formula": "CsCeGeTe3", "space_group": "Cmcm", "property": "relaxed structure and formation energy", "method": {"name": "r²SCAN+rVV10", "program": "dft"}, "notes": ["The values with spin–orbit coupling rest on a further run, with no atom moved and the spins started along c. All the others leave it out.", "The hull is built from a list of measured and predicted phases of these elements, in the same method. Most of those were relaxed by a learned potential and then loosely by DFT, which in a few left the potential's cell as it was.", "A label such as Te1 counts that element's sites, in the structure's order.", "The formation energy is relative to bcc Cs, fcc Ce, diamond Ge and trigonal Te.", "Our list of phases has no other structure of this formula, so none was compared.", "r²SCAN leaves the 4f electron of trivalent Ce at the Fermi level, which can make an insulator a metal. A partly filled 4f shell has several states in r²SCAN, and a calculation can end in one that is up to 0.1 eV per atom above the lowest.", "Its gap is called direct or indirect in the zone of the magnetic cell, which is twice as large as the crystal's primitive cell and folds its bands.", "Beside the open 4f shell of trivalent Ce, Eu or Yb, the gap in r²SCAN+rVV10 usually opens at the 4f levels, and was 4 to 8 times too narrow in our tests on five oxides.", "r²SCAN+rVV10 can choose the wrong magnetic order, or give one to a crystal that really has none.", "The moment on Ce is the spin alone, without the orbital moment, which opposes the spin and is usually larger."], "caution": "Some of these results are doubtful; see the notes after them.", "values": {"formation_energy_eV_per_atom": -1.04, "energy_above_hull_meV_per_atom": 111, "cohesive_energy_eV_per_atom": 3.82, "band_gap_eV": 0.1, "gap_is_direct": false, "least_direct_gap_eV": 0.18, "density_g_per_cm3": 5.09, "volume_Å3_per_atom": 39.59, "magnetic_order": "antiferromagnetic", "kind_of_order_is_decided_in_this_method": true, "net_moment_μB_per_formula_unit": 0.0, "formation_energy_with_spin_orbit_eV_per_atom": -1.034, "band_gap_with_spin_orbit_eV": 0.11, "dimensions_of_bonding": 3, "is_polar": false, "nearest_neighbours_Å": {"Ge–Te": 2.84, "Ce–Te": 3.2, "Cs–Te": 3.85}, "neighbours": {"Cs": "8 Te (2 at 3.85, 4 at 3.96 and 2 at 4.16 Å) [1 more Te at 4.92 Å]", "Ce": "6 Te (2 at 3.20 and 4 at 3.25 Å) [CeTe₆ octahedron, angles 82 to 98°]", "Ge": "4 Te (2 at 2.84 and 2 at 2.87 Å) [GeTe₄ tetrahedron, angles 106 to 118°]", "Te1": "2 Ge at 2.87 Å (118° apart), 2 Ce at 3.20 Å and 2 Cs at 3.85 Å", "Te2": "1 Ge at 2.84 Å, 2 Ce at 3.25 Å and 3 Cs (2 at 3.96 and 1 at 4.16 Å)"}, "shortest_distances_of_other_pairs_Å": {"Ce–Ge": 3.96}, "lowest_mixture_of_other_formulas": [{"formula": "Ce10Te19", "space_group": "P4_2/n", "share_of_atoms": 0.483, "formation_energy_eV_per_atom": -1.563, "structure_is_from": "the Materials Project"}, {"formula": "Cs3GeTe3", "space_group": "C2/c", "share_of_atoms": 0.35, "formation_energy_eV_per_atom": -1.011, "structure_is_from": "the Materials Project"}, {"formula": "Ge", "share_of_atoms": 0.108}, {"formula": "Cs2GeTe4", "space_group": "Pnma", "share_of_atoms": 0.058, "formation_energy_eV_per_atom": -0.727, "structure_is_from": "the Materials Project"}], "energy_above_that_mixture_meV_per_atom": 111}, "structure": {"cell": {"a": 4.919, "b": 15.763, "c": 12.255}, "sites": [["Cs", "4c", 0, 0.2528, 0.25], ["Ce", "4a", 0, 0, 0], ["Ge", "4c", 0, 0.5337, 0.25], ["Te", "4c", 0, 0.9404, 0.25], ["Te", "8f", 0, 0.3713, 0.5534]], "relaxed_in": "r²SCAN+rVV10", "before_relaxation": {"source": "a calculated one from the Open Quantum Materials Database", "space_group": "Cmcm", "cell": {"a": 4.855, "b": 16.496, "c": 12.504}, "sites": [["Cs", "4c", 0, 0.2535, 0.25], ["Ce", "4a", 0, 0, 0], ["Ge", "4c", 0, 0.5393, 0.25], ["Te", "4c", 0, 0.9431, 0.25], ["Te", "8f", 0, 0.3718, 0.552]]}}, "notes_on_the_results": {"notes": ["DFT reaches this structure both by itself and after a learned potential has taken the relaxation's first steps. No distortion of lower symmetry was looked for, except any that an order of spins or orbitals brings, so the crystal may be unstable against one.", "Through its 6 Te, Ce shares edges with 2 Ce and 4 Ge, and corners with 2 Ce (Ce–Te–Ce 146°). Through its 4 Te, Ge shares edges with 4 Ce, and corners with 2 Ge (Ge–Te–Ge 118°). That count leaves out Cs.", "Spin–orbit coupling changes the gap by at most a third, and on average narrows the direct gaps by under a third of the least one, so the bands are taken not to be inverted by it. Its band edges weren't searched for again with spin–orbit coupling, so its gap with that may be too wide."], "on_the_method": {"known_error": "On compounds with a large volume per atom in our tests, it missed measured formation enthalpies by 0.06 eV per atom and volumes by 1.7% on average. Its competing phases and elements may have used any of our builds. Put on one zero, their energies agreed within 0.13 meV per atom in nine of ten, but about one magnetic run in fifty ended in another state."}}, "run_times": {"relaxation_and_ground_state": ["The learned potential PET-MAD, first guess at the structure, which DFT may not use (12 atoms): 13 s on 4 vCPUs (AMD EPYC).", "r²SCAN+rVV10 single point, 2 runs (12 atoms, 24 k-points, spin-polarised): 4.6 to 8.2 min each on 4 vCPUs (Intel Xeon).", "r²SCAN+rVV10 single point, 10 runs (spin-polarised): from 2.5 min to 15 min (both of those: 24 atoms, 48 k-points, light settings) on 16 vCPUs (Intel Xeon), summing to 64 min.", "r²SCAN+rVV10 relaxation, 5 runs (spin-polarised): from 2.0 min (12 atoms, 24 k-points, 4 steps) to 25 min (24 atoms, 96 k-points, 2 steps) on 16 vCPUs (Intel Xeon), summing to 56 min.", "r²SCAN+rVV10 single point (12 atoms, 96 k-points, light settings): 25 s on 4 vCPUs (Intel Xeon).", "r²SCAN+rVV10 single point with band energies, 3 runs (24 atoms, 96 k-points, spin-polarised): from 15 min (bands at 26 k-points) to 27 min (bands at 79 k-points) on 32 vCPUs (Intel Xeon), summing to 64 min.", "r²SCAN+rVV10 single point with band energies (24 atoms, 12 k-points, bands at 16 k-points, spin-polarised): 12 min on 16 vCPUs (Intel Xeon).", "r²SCAN+rVV10+SOC single point with band energies, with its SCF unconverged (24 atoms, 12 k-points, bands at 16 k-points): 23 min on 16 vCPUs (AMD EPYC).", "r²SCAN+rVV10+SOC single point with band energies (24 atoms, 12 k-points, bands at 16 k-points): 25 min on 32 vCPUs (Intel Xeon).", "Together these used 90 vCPU-hours."]}}